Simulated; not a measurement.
{"material": "amorphous SiO₂/largely crystalline HfO₂ with an oxide layer of 75% Na and 25% Dy", "family": "dipole layers between amorphous silica and largely crystalline hafnia", "design": {"dopant": "Na", "codopant": "Dy", "share": 25}, "added_cations_1e14_per_cm2": {"Dy": 1.81, "Na": 5.44}, "method": "Learned potentials made this structure. NEP89 quenched the two films, and PET-MAD relaxed them, and then, with every mass set to 25 u, melted the middle of the stack at 5000 K, held it at 3200 K for 4.5 ps, cooled it to 1400 K in 9 ps and then to 100 K, and relaxed it. r²SCAN in our DFT code at 500 eV (PAW, Γ point, dipole correction) then relaxed it for up to 12 steps, towards 0.12 eV/Å. Atoms tagged 0 stayed where the potentials put them, and those tagged 2 moved as one body. The undoped stacks' and crystalline oxides' values were calculated beforehand in our DFT code, with the same PAW files. A threshold shift is the vacuum step of a blank, which is the same stack with a layer of HfO₂, less this stack's. The learned potential is poor for open 4f shells, so it melted Y in place of Dy, and only the DFT relaxation tells the two apart. There Dy is trivalent, with its 4f electrons held in the core, so their levels are left out of the gap.", "check_against_measurements": "This method missed its check: for six elements, differences between mean shifts were 0.32 V off, where 0.25 was allowed and predicting no change gives 0.44. That supports a large change's direction, and not its size. The other quantities are unchecked. Measured with Dy alone, in other stacks: about −0.25 V from a 1 nm cap, of which an unknown share reached the interface (Van Elshocht et al., Journal of Vacuum Science and Technology B 27, 209, 2009). No measured shift was compared for Na.", "limits": "There is no silicon channel, gate metal or fixed charge, and the layer was put at the interface by hand. The potentials have no explicit long-range electrostatics. PET-MAD's energies favour large dipoles more than r²SCAN's do, so it probably exaggerates differences between layers. The slab's free faces can set its gap. The melt's height is fixed by an assumed volume for each oxide, which the added thickness mostly repeats.", "note": "This is one small glass. Its step scatters from glass to glass by 0.6 to 1.2 V, depending on the layer, so only the mean of many is a prediction. A state's shares are as our DFT code divides it among the atoms, and another division would give other shares.", "caution": "Some of these results are doubtful; see the notes after them.", "zero_of_the_shifts": "The blank only adds HfO₂ to HfO₂, which should shift nothing, yet its vacuum step lies 0.26 ± 0.05 V from that of the stack with no layer, for an unknown cause. So the zero of these shifts is unsure by about that much, and those from the blank were mostly more negative than the measured ones.", "threshold_shift_of_all_cells_V": {"mean": -1.34, "standard_error": 0.082, "cells": 127, "mean_from_the_stack_with_no_layer": -1.087}, "r2SCAN": {"vacuum_step_hafnia_less_silica_eV": 0.417, "slab_gap_eV": 3.207, "highest_filled_state_shares": {"O": 0.94, "Si": 0.0, "Hf": 0.04, "Dy": 0.01, "Na": 0.01}, "lowest_empty_state_shares": {"O": 0.57, "Si": 0.39, "Hf": 0.0, "Dy": 0.01, "Na": 0.02}, "threshold_shift_V": -1.301, "largest_force_left_eV_per_angstrom": 0.164, "dopants": {"Dy": {"effective_coordination_number": 5.11, "oxygen_bond_angstrom": 2.226, "share_of_its_oxygens_on_Si": 0.27, "share_of_its_oxygens_on_Hf": 0.73}, "Na": {"effective_coordination_number": 4.36, "oxygen_bond_angstrom": 2.358, "share_of_its_oxygens_on_Si": 0.59, "share_of_its_oxygens_on_Hf": 0.41}}, "Si_O_Si_bridges": 44, "oxygens_on_one_Si": 7, "O_O_bonds": 0}, "structure_from_the_learned_potentials": {"cell_angstrom": [10.5, 10.5, 28.0], "elements": "O Si O O O O Si O O O Si O O Si O O Si Si Si O O Si O O O Si Si O Si O O O Si O O Si Si O O Si O Si O Si O O O O Si Si O O Si O O Si O O Si O O O O O O O Si O O O Si O O O Hf O O O O O Hf O O Hf O O Hf O O O Hf O O O Hf O O O Hf O Hf O O O O O O O O O O O Hf O O Hf Hf Hf O O Hf O O Hf Hf Hf Hf Hf Hf Hf O O O Hf Hf Hf O O O O O O Hf O O Dy O Na O Na O O Na O Na Na Na Dy", "tags": "01001000101100110111010010110011010010011000100000010010000101110110111111221222111211221221211221211122211212222211212222212122211111112111121211111111111111", "positions_angstrom": [[7.891, 5.193, 6.219], [9.657, 3.627, 12.633], [6.822, 0.282, 7.949], [1.609, 0.13, 7.9], [0.46, 2.985, 13.379], [0.536, 1.276, 5.778], [8.693, 3.921, 6.884], [8.406, 7.182, 7.921], [3.81, 8.755, 11.724], [0.491, 7.145, 7.813], [8.364, 3.614, 10.007], [7.99, 2.028, 9.65], [2.058, 3.404, 5.27], [9.74, 7.282, 8.859], [9.842, 6.426, 10.218], [7.012, 8.911, 9.904], [4.563, 2.6, 8.158], [10.046, 10.269, 9.96], [2.847, 5.018, 11.304], [7.212, 4.508, 10.553], [5.439, 8.671, 7.652], [0.037, 6.296, 11.795], [3.94, 5.146, 5.131], [1.858, 6.798, 5.54], [3.048, 5.078, 9.676], [4.308, 0.776, 5.829], [4.532, 7.337, 11.389], [10.379, 0.059, 11.423], [6.03, 9.64, 8.803], [7.02, 7.79, 5.746], [5.998, 10.108, 12.01], [3.661, 0.924, 11.766], [7.302, 1.797, 8.215], [9.727, 8.894, 9.279], [4.41, 7.724, 5.385], [0.564, 7.515, 6.217], [6.936, 8.828, 11.588], [9.622, 7.086, 5.589], [4.414, 2.258, 5.081], [3.171, 2.188, 10.904], [9.711, 3.463, 10.935], [1.221, 1.483, 8.702], [6.127, 2.892, 8.256], [3.434, 6.524, 5.867], [3.859, 6.029, 12.081], [3.928, 3.719, 7.203], [5.436, 10.142, 5.472], [4.317, 1.161, 7.421], [8.194, 6.815, 6.34], [3.628, 3.622, 5.614], [8.135, 2.38, 6.931], [1.299, 5.303, 11.532], [0.884, 2.815, 6.199], [3.536, 6.479, 7.476], [1.767, 1.847, 10.155], [1.424, 10.497, 6.278], [8.848, 4.271, 8.444], [2.868, 0.084, 5.541], [5.616, 8.594, 6.036], [9.592, 5.331, 12.718], [0.703, 9.109, 5.959], [6.081, 7.446, 11.9], [3.147, 3.505, 11.825], [4.802, 10.22, 9.701], [10.112, 3.799, 6.11], [4.13, 2.514, 9.674], [3.216, 6.659, 9.071], [1.507, 2.741, 7.715], [4.687, 7.052, 9.783], [8.295, 8.802, 12.337], [4.533, 10.148, 11.314], [2.126, 7.551, 9.704], [6.519, 8.764, 19.112], [8.115, 8.909, 17.107], [10.01, 0.741, 21.39], [8.262, 10.125, 21.103], [9.942, 8.743, 18.815], [6.51, 9.803, 22.915], [8.261, 7.401, 20.911], [8.257, 2.152, 20.904], [10.223, 5.059, 17.612], [4.722, 6.405, 17.124], [1.607, 4.048, 18.152], [4.759, 8.656, 22.492], [10.007, 6.274, 19.302], [8.168, 1.033, 17.192], [1.258, 8.657, 22.496], [1.258, 4.879, 21.106], [8.285, 3.182, 13.266], [4.759, 10.126, 21.1], [8.258, 3.403, 22.49], [4.421, 3.924, 17.753], [8.26, 4.876, 21.103], [2.702, 1.41, 15.326], [8.254, 7.538, 18.731], [3.01, 2.11, 22.859], [3.014, 7.362, 22.868], [8.314, 5.956, 17.286], [6.509, 5.99, 21.394], [2.987, 1.4, 18.985], [9.918, 10.159, 17.129], [6.755, 3.433, 18.564], [4.757, 4.878, 21.104], [6.506, 7.362, 22.863], [6.508, 2.111, 22.857], [3.031, 6.299, 19.194], [1.212, 6.468, 17.192], [4.755, 7.403, 20.908], [3.041, 8.881, 18.963], [4.757, 2.152, 20.903], [10.005, 2.109, 22.862], [1.258, 10.127, 21.103], [3.008, 0.741, 21.388], [1.256, 7.405, 20.913], [10.118, 3.93, 15.974], [8.283, 2.158, 18.837], [8.26, 8.655, 22.494], [2.961, 5.291, 17.26], [3.008, 9.803, 22.916], [1.255, 2.154, 20.906], [4.758, 3.403, 22.489], [10.011, 9.802, 22.919], [10.006, 7.36, 22.872], [1.293, 7.863, 18.73], [10.008, 5.993, 21.397], [1.056, 2.273, 18.795], [1.257, 3.405, 22.492], [6.511, 0.74, 21.388], [3.008, 5.993, 21.396], [6.542, 10.106, 17.623], [9.992, 0.922, 19.266], [2.558, 4.271, 15.558], [6.524, 0.94, 19.299], [6.304, 5.05, 17.374], [4.701, 7.728, 18.747], [4.928, 2.297, 18.746], [6.508, 4.551, 22.917], [6.479, 6.249, 19.218], [5.134, 1.198, 17.134], [9.759, 3.484, 18.81], [1.251, 9.255, 17.141], [10.008, 4.55, 22.919], [1.267, 2.795, 15.252], [3.007, 4.551, 22.919], [0.705, 1.491, 17.002], [3.064, 0.0, 17.018], [9.858, 10.195, 15.181], [6.634, 6.123, 9.228], [4.885, 9.11, 17.118], [8.169, 2.444, 15.333], [0.416, 7.618, 12.542], [6.536, 4.314, 15.613], [4.543, 2.881, 15.457], [10.167, 1.028, 8.969], [8.529, 5.282, 14.885], [0.716, 4.552, 9.331], [6.589, 4.54, 12.686], [10.086, 9.427, 13.256]]}, "structure_after_r2SCAN": {"cell_angstrom": [10.5, 10.5, 28.0], "elements": "O Si O O O O Si O O O Si O O Si O O Si Si Si O O Si O O O Si Si O Si O O O Si O O Si Si O O Si O Si O Si O O O O Si Si O O Si O O Si O O Si O O O O O O O Si O O O Si O O O Hf O O O O O Hf O O Hf O O Hf O O O Hf O O O Hf O O O Hf O Hf O O O O O O O O O O O Hf O O Hf Hf Hf O O Hf O O Hf Hf Hf Hf Hf Hf Hf O O O Hf Hf Hf O O O O O O Hf O O Dy O Na O Na O O Na O Na Na Na Dy", "tags": "01001000101100110111010010110011010010011000100000010010000101110110111111221222111211221221211221211122211212222211212222212122211111112111121211111111111111", "positions_angstrom": [[7.891, 5.193, 6.219], [9.384, 3.679, 12.473], [6.822, 0.282, 7.949], [1.609, 0.13, 7.9], [0.101, 2.874, 13.151], [0.536, 1.276, 5.778], [8.693, 3.921, 6.884], [8.406, 7.182, 7.921], [3.813, 8.806, 11.735], [0.491, 7.145, 7.813], [8.245, 3.66, 9.95], [7.956, 2.038, 9.654], [2.058, 3.404, 5.27], [9.74, 7.282, 8.859], [9.81, 6.459, 10.227], [6.997, 8.893, 9.888], [4.563, 2.6, 8.158], [10.031, 10.265, 9.949], [2.779, 5.066, 11.326], [7.048, 4.527, 10.432], [5.439, 8.671, 7.652], [-0.033, 6.312, 11.833], [3.94, 5.146, 5.131], [1.858, 6.798, 5.54], [2.981, 5.125, 9.696], [4.308, 0.776, 5.829], [4.509, 7.374, 11.407], [10.42, 0.044, 11.4], [6.03, 9.64, 8.803], [7.02, 7.79, 5.746], [6.034, 10.135, 12.006], [3.719, 0.982, 11.768], [7.302, 1.797, 8.215], [9.711, 8.913, 9.224], [4.41, 7.724, 5.385], [0.564, 7.515, 6.217], [6.958, 8.842, 11.583], [9.622, 7.086, 5.589], [4.414, 2.258, 5.081], [3.165, 2.219, 10.903], [9.617, 3.583, 10.814], [1.221, 1.483, 8.702], [6.127, 2.892, 8.256], [3.434, 6.524, 5.867], [3.807, 6.076, 12.083], [3.928, 3.719, 7.203], [5.436, 10.142, 5.472], [4.317, 1.161, 7.421], [8.194, 6.815, 6.34], [3.628, 3.622, 5.614], [8.135, 2.38, 6.931], [1.232, 5.313, 11.557], [0.884, 2.815, 6.199], [3.536, 6.479, 7.476], [1.777, 1.839, 10.155], [1.424, 10.497, 6.278], [8.848, 4.271, 8.444], [2.868, 0.084, 5.541], [5.616, 8.594, 6.036], [9.446, 5.357, 12.659], [0.703, 9.109, 5.959], [6.066, 7.484, 11.893], [3.134, 3.543, 11.82], [4.816, 10.244, 9.704], [10.112, 3.799, 6.11], [4.122, 2.549, 9.672], [3.205, 6.685, 9.071], [1.507, 2.741, 7.715], [4.66, 7.074, 9.803], [8.379, 8.775, 12.19], [4.562, 10.183, 11.321], [2.127, 7.627, 9.656], [5.782, 8.849, 18.603], [7.395, 8.965, 16.627], [9.27, 0.823, 20.854], [7.522, 10.207, 20.567], [9.233, 8.805, 18.333], [5.77, 9.885, 22.379], [7.521, 7.483, 20.375], [7.518, 2.233, 20.368], [9.479, 5.101, 17.048], [4.016, 6.506, 16.566], [0.918, 3.945, 17.291], [4.019, 8.737, 21.956], [9.288, 6.336, 18.746], [7.442, 1.096, 16.714], [0.518, 8.739, 21.96], [0.518, 4.96, 20.57], [7.933, 3.234, 12.889], [4.019, 10.208, 20.564], [7.519, 3.484, 21.954], [3.706, 4.027, 17.253], [7.52, 4.958, 20.568], [2.056, 1.411, 14.893], [7.517, 7.59, 18.207], [2.27, 2.192, 22.323], [2.274, 7.443, 22.332], [7.591, 6.001, 16.738], [5.769, 6.072, 20.858], [2.274, 1.469, 18.494], [9.199, 10.224, 16.732], [6.046, 3.519, 17.977], [4.017, 4.96, 20.568], [5.766, 7.444, 22.327], [5.768, 2.192, 22.321], [2.278, 6.342, 18.637], [0.479, 6.473, 16.64], [4.015, 7.484, 20.372], [2.274, 8.926, 18.416], [4.017, 2.234, 20.368], [9.266, 2.191, 22.326], [0.519, 10.209, 20.567], [2.269, 0.823, 20.852], [0.516, 7.486, 20.377], [9.402, 3.935, 15.454], [7.55, 2.266, 18.312], [7.521, 8.736, 21.958], [2.285, 5.387, 16.662], [2.268, 9.885, 22.38], [0.516, 2.236, 20.37], [4.018, 3.484, 21.953], [9.271, 9.883, 22.383], [9.266, 7.441, 22.336], [0.551, 7.87, 18.186], [9.269, 6.074, 20.861], [0.335, 2.343, 18.306], [0.517, 3.486, 21.956], [5.771, 0.821, 20.852], [2.268, 6.074, 20.86], [5.815, 10.185, 17.118], [9.252, 0.991, 18.728], [2.07, 4.408, 14.936], [5.803, 1.04, 18.773], [5.578, 5.124, 16.786], [3.98, 7.794, 18.219], [4.211, 2.389, 18.222], [5.768, 4.632, 22.381], [5.74, 6.333, 18.656], [4.399, 1.265, 16.64], [9.086, 3.563, 18.311], [0.49, 9.228, 16.513], [9.268, 4.632, 22.384], [0.758, 2.902, 15.034], [2.267, 4.632, 22.383], [0.059, 1.446, 16.57], [2.334, 0.028, 16.613], [9.047, 10.423, 14.772], [6.777, 6.432, 9.511], [4.156, 9.18, 16.619], [7.971, 1.989, 14.688], [0.401, 7.606, 12.59], [5.747, 4.415, 15.016], [3.935, 2.871, 14.909], [10.164, 1.037, 8.968], [7.803, 5.215, 14.37], [0.648, 4.564, 9.36], [5.98, 4.165, 12.462], [10.099, 9.481, 13.27]]}, "notes_on_the_results": {"known_limit": "Where our DFT code holds a lanthanide's 4f shell in the core, it uses pslibrary's PAW files with an added f projector. That projector was set by agreement with VASP, so a repeat in VASP isn't wholly independent. "}, "run_times": ["melt and quench of 2 cells with the learned potential PET-MAD, 64 runs (158 atoms): 2,603 to 5,170 s each on 4 vCPUs (AMD EPYC, Intel Xeon).", "r²SCAN relaxation in our DFT code, 127 runs (158 atoms): 119 to 779 s each on 16 vCPUs (AMD EPYC, Intel Xeon).", "HSE06 single point in our DFT code, 4 runs (158 atoms): 431 to 1,361 s each on 16 vCPUs (AMD EPYC, Intel Xeon)."]}